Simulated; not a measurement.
{"formula": "RhSb3", "space_group": "Im-3", "property": "relaxed structure and ground state", "method": {"name": "r²SCAN", "program": "dft", "spin_orbit_shift_from": {"band gap": "r²SCAN+SOC", "formation energy": "r²SCAN+SOC"}, "in_general": "The crystal is relaxed with density functional theory in a plane-wave PAW code, using r²SCAN, a meta-GGA functional, with spin. DFT starts from a learned potential's guess (PET-MAD or PET-OMat) where that lies near the starting structure, and from the starting structure too where the guess goes far. A few collinear magnetic orders are tried wherever a moment survives, and the relaxation keeps the starting symmetry unless such an order lowers it. All this is at 0 K, for perfectly ordered crystals, without zero-point energy, spin–orbit coupling, a Hubbard U or long-range dispersion forces."}, "structure": {"cell": {"a": 9.312}, "sites": [["Rh", "8c", 0.25, 0.25, 0.25], ["Sb", "24g", 0, 0.1543, 0.3397]], "relaxed_in": "r²SCAN", "starting_structure": "a measured one from the Crystallography Open Database", "before_relaxation": {"space_group": "Im-3", "cell": {"a": 9.232}, "sites": [["Rh", "8c", 0.25, 0.25, 0.25], ["Sb", "24g", 0, 0.1517, 0.342]]}}, "values": {"volume_Å3_per_atom": 25.23, "density_g_per_cm3": 7.7, "formation_energy_eV_per_atom": -0.443, "cohesive_energy_eV_per_atom": 3.71, "band_gap_eV": 0.0, "formation_energy_with_spin_orbit_eV_per_atom": -0.438, "band_gap_with_spin_orbit_eV": 0.0, "magnetic_order": "none"}, "measured": ["Measured at an unlisted temperature: a = 9.232 Å (Acta Chemica Scandinavica A 28, 99, 1974; COD 9015265). The relaxed volume is 2.6% larger. In the measured cell, the relaxed fractional coordinates put every atom within 0.04 Å of its measured place."], "notes_on_the_results": {"notes": ["Relaxed RhSb₃: space group Im-3, 16 atoms in the primitive cell, 25.23 Å³ per atom, 7.70 g/cm³", "Neighbours: Rh has 6 Sb at 2.63 Å [octahedron, angles 85 to 95°]. Sb has 2 Rh at 2.63 Å and 2 Sb at 2.87 and 2.98 Å.", "Formation energy: −0.443 eV per atom, from fcc Rh (space group Fm-3m) and rhombohedral Sb (space group R-3m).", "Magnetism: no moments survive from a start with parallel spins.", "Band gap (r²SCAN): none, or under 0.05 eV, as the valence and conduction bands touch or nearly do. The density of states at the Fermi level, averaged over about 0.1 eV, is under 0.02 per eV per atom.", "Band gap in r²SCAN, with spin–orbit coupling: none, as the valence and conduction bands touch. Without it there is none, as they touch. The coupling hardly changes the density of states at the Fermi level.", "In r²SCAN the coupling raises the formation energy by 0.005 eV per atom, to −0.438."]}, "run_times": {"this_calculation": ["r²SCAN single point, 4 runs (16 atoms): from 7 s (5×5×5 k-mesh, light settings) to 51 s (3×3×3 k-mesh, spin-polarised) on 4 vCPUs, summing to 2.1 min.", "r²SCAN relaxation (16 atoms, 5×5×5 k-mesh, 4 steps): 15 s on 16 vCPUs (AMD EPYC).", "r²SCAN single point with band energies, 2 runs (16 atoms, 5×5×5 k-mesh): 8 s (bands at 35 k-points) and 19 s (bands at 133 k-points) on 16 vCPUs (AMD EPYC).", "r²SCAN single point with band energies (16 atoms, 5×5×5 k-mesh, bands at 2 k-points): 30 s on 4 vCPUs (Intel Xeon).", "r²SCAN single point with density of states (16 atoms, 4×4×4 k-mesh, 8×8×8 k-mesh for the density of states): 8 s on 16 vCPUs (AMD EPYC).", "r²SCAN+SOC single point with density of states (16 atoms, 4×4×4 k-mesh, 8×8×8 k-mesh for the density of states): 2.7 min on 16 vCPUs (AMD EPYC).", "r²SCAN+SOC single point with band energies (16 atoms, 4×4×4 k-mesh, bands at 9 k-points): 59 s on 16 vCPUs (AMD EPYC).", "Together these used 82 vCPU-minutes."]}}